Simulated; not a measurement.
{"formula": "Ta4Nb5W", "space_group": "P4/mmm", "property": "plasma frequency and Fermi velocity", "method": {"name": "r²SCAN", "program": "The DFT code and BoltzTraP2 26.3.1", "known_error": "In our tests on 28 metals, its plasma frequencies missed the measured ones by 13% in the median and were mostly too high, most of all in the magnets Fe and FeSn, at 1.7 and 2.6 times the measured."}, "notes": ["BoltzTraP2 interpolated the bands from 1890 irreducible k-points. The sums over the Fermi surface are at 300 K, without spin–orbit coupling. The plasma frequency is Drude's, unscreened. All electrons are taken to have one mean free path λ, which isn't calculated. Correlations that make electrons heavier are left out."], "values": {"plasma_frequency_eV": 7.69, "rms_fermi_velocity_1e5_m_per_s": 5.77, "resistivity_times_mean_free_path_1e-16_ohm_m2": 5.13, "lowest_plasma_frequency_eV": 6.51, "highest_plasma_frequency_eV": 8.22, "resistivity_times_mean_free_path_along_best_axis_1e-16_ohm_m2": 4.42, "resistivity_times_mean_free_path_along_worst_axis_1e-16_ohm_m2": 7.59}, "structure": {"cell": {"a": 3.284, "c": 16.495}, "sites": [["Ta", "2g", 0, 0, 0.101], ["Ta", "2g", 0, 0, 0.3019], ["Nb", "1c", 0.5, 0.5, 0], ["Nb", "2h", 0.5, 0.5, 0.2017], ["Nb", "2h", 0.5, 0.5, 0.4045], ["W", "1b", 0, 0, 0.5]], "relaxed_in": "r²SCAN", "starting_structure": "a calculated one from the Alexandria database"}, "ground_state": {"method": "r²SCAN", "program": "dft", "energy_above_hull_meV_per_atom": 27, "magnetic_order": "none"}, "notes_on_the_results": {"notes": ["The plasma frequency is 8.22 eV in the ab plane and 6.51 along c, with a root mean square of 7.69. On their own k-mesh, these sums have 1.21 states per eV and atom at the Fermi level.", "The resistivity times λ is 4.42 × 10⁻¹⁶ Ω m² in the ab plane and 7.59 along c, with a harmonic mean of 5.13."]}, "run_times": {"this_property": ["r²SCAN single point with band energies (10 atoms, 288 k-points, bands at 56 k-points): 18 s on 4 vCPUs (AMD EPYC).", "r²SCAN single point with band energies, 9 runs (10 atoms, 288 k-points): from 8 s (bands at 128 k-points) to 23 s (bands at 945 k-points) on 16 vCPUs (AMD EPYC), summing to 2.5 min.", "BoltzTraP2, band interpolation and Boltzmann transport, 5 runs (10 atoms, 15 bands): from 7 s (56 irreducible k-points) to 35 s (1,890 irreducible k-points) on 4 vCPUs (AMD EPYC), summing to 74 s.", "Together these used 46 vCPU-minutes."]}}